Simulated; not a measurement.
{"formula": "Ti3Pt3Zn2", "space_group": "Immm", "property": "altermagnetism and spin splitting", "method": {"name": "r²SCAN", "program": "dft", "known_error": "Its classing of a given order agreed with a second analysis for all 137 antiferromagnets in our tests, so it is as sure as the calculated order and structure."}, "notes": ["In the calculated order, spins are parallel out to 3.73 Å, and opposed in all of the Ti1–Ti1 pairs at 3.96 Å and in all of the Ti2–Ti2 pairs at 3.96 Å. An element's sites are numbered as they come in the structure. The real crystal's pattern can be another.", "The values leave out spin–orbit coupling.", "The remaining notes are on the crystal's structure and ground state.", "r²SCAN can give a metal moments that are too large, or that the real one lacks, and can choose the wrong order."], "values": {"is_altermagnet": false, "largest_spin_moment_within_a_sphere_μB": 0.82}, "structure": {"cell": {"a": 3.965, "b": 3.988, "c": 15.086}, "sites": [["Ti", "2a", 0, 0, 0], ["Ti", "4j", 0.5, 0, 0.3762], ["Pt", "2c", 0.5, 0.5, 0], ["Pt", "4j", 0.5, 0, 0.132], ["Zn", "4i", 0, 0, 0.2496]], "relaxed_in": "r²SCAN", "starting_structure": "a calculated one from the Alexandria database"}, "ground_state": {"method": "r²SCAN", "program": "dft", "energy_above_hull_meV_per_atom": 57, "magnetic_order": "antiferromagnetic"}, "notes_on_the_results": {"notes": ["It isn't an altermagnet, since a translation takes one spin's atoms to the other's, which makes the two spins' bands the same at every k-point. None of the orders that were searched is one."]}}